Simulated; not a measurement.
{"formula": "Sc2Ga8Al", "space_group": "P4/mmm", "property": "electric field gradients and quadrupole couplings", "method": {"name": "r²SCAN", "program": "dft", "known_error": "In our tests on 74 crystals, 83 quadrupole couplings of various elements lay typically 10% from the measured ones, and within 25% four times in five, though small ones can be far off."}, "notes": ["The gradients are for atoms at rest. Vzz is the tensor's principal value of largest size. A coupling is the size of eQVzz/h, for the isotope's tabulated quadrupole moment Q (Stone, IAEA, INDC(NDS)-0833, 2021). A site's number counts its element's sites in the structure's order."], "caution": "Some of these results are doubtful; see the notes after them.", "structure": {"cell": {"a": 4.02, "c": 11.955}, "sites": [["Sc", "2g", 0, 0, 0.3303], ["Ga", "2e", 0, 0.5, 0.5], ["Ga", "2h", 0.5, 0.5, 0.3239], ["Ga", "4i", 0, 0.5, 0.1473], ["Al", "1a", 0, 0, 0]], "relaxed_in": "r²SCAN", "starting_structure": "a calculated one from the Alexandria database"}, "values": {"sites": {"Sc": {"Vzz_1e21_V_per_m2": 0.79, "asymmetry": 0.0, "isotope": "45Sc", "quadrupole_coupling_size_MHz": 4.22, "highest_NQR_line_MHz": 0.904}, "Ga1": {"Vzz_1e21_V_per_m2": 6.85, "asymmetry": 0.13, "isotope": "69Ga", "quadrupole_coupling_size_MHz": 28.3, "highest_NQR_line_MHz": 14.2}, "Ga2": {"Vzz_1e21_V_per_m2": 6.77, "asymmetry": 0.0, "isotope": "69Ga", "quadrupole_coupling_size_MHz": 28.0, "highest_NQR_line_MHz": 14.0}, "Ga3": {"Vzz_1e21_V_per_m2": 4.75, "asymmetry": 0.36, "isotope": "69Ga", "quadrupole_coupling_size_MHz": 19.6, "highest_NQR_line_MHz": 10.0}, "Al": {"Vzz_1e21_V_per_m2": 0.68, "asymmetry": 0.0, "Vzz_axis": "along c", "isotope": "27Al", "quadrupole_coupling_size_MHz": 2.42, "highest_NQR_line_MHz": 0.725}}}, "ground_state": {"method": "r²SCAN", "program": "dft", "energy_above_hull_meV_per_atom": 62, "magnetic_order": "none"}, "notes_on_the_results": {"notes": ["At Al, a coarser mesh of k-points changes the gradient by 8%.", "By Löwdin's projections, Al's p orbital along the axis of Vzz holds 0.62 electrons, and the two across it 0.66 each on average. These counts move charge from anions to cations, so they compare only between sites with like neighbours, and to about 0.03 electron. In our tests an imbalance of under 0.2 electron followed the gradient poorly.", "At Sc, Ga1, Ga2 and Ga3, a coarser mesh of k-points may change the gradient by up to a quarter, or by 0.04 × 10²¹ V/m² where it is small."]}, "run_times": {"this_property": ["r²SCAN single point with electric field gradients (11 atoms, 968 k-points): 8 s on 16 vCPUs (AMD EPYC).", "r²SCAN single point with electric field gradients (11 atoms, 432 k-points): 17 s on 4 vCPUs (AMD EPYC).", "r²SCAN single point (11 atoms, 432 k-points): 23 s on 4 vCPUs (AMD EPYC).", "Together these used 4.8 vCPU-minutes."]}}